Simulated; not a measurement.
{"formula": "MgHfCo2", "space_group": "P4/mmm", "property": "plasma frequency and Fermi velocity", "method": {"name": "r²SCAN", "program": "The DFT code and BoltzTraP2 26.3.1", "known_error": "In our tests on 28 metals, its plasma frequencies missed the measured ones by 13% in the median and were mostly too high, most of all in the magnets Fe and FeSn, at 1.7 and 2.6 times the measured."}, "notes": ["BoltzTraP2 interpolated the bands from 726 irreducible k-points. The sums over the Fermi surface are at 300 K, without spin–orbit coupling, averaged over magnetic domains. The plasma frequency is Drude's, unscreened. All electrons are taken to have one mean free path λ, which isn't calculated. Correlations that make electrons heavier are left out.", "These are the figures of the magnetic order that is given, and can change much with that order.", "The remaining notes are on the crystal's structure and ground state.", "r²SCAN puts the magnetic metals Cr, Fe and Co too low in energy beside many of their compounds, so one that has been made can seem unstable, most of all where that element is among its competing phases.", "r²SCAN can give a metal moments that are too large, or that the real one lacks, and can choose the wrong order."], "caution": "The crystal's structure or ground state is in some doubt; see the notes after the results.", "values": {"plasma_frequency_eV": 2.77, "rms_fermi_velocity_1e5_m_per_s": 4.06, "resistivity_times_mean_free_path_1e-16_ohm_m2": 28.0, "lowest_plasma_frequency_eV": 1.9, "highest_plasma_frequency_eV": 3.12, "resistivity_times_mean_free_path_along_best_axis_1e-16_ohm_m2": 23.6, "resistivity_times_mean_free_path_along_worst_axis_1e-16_ohm_m2": 45.1}, "structure": {"cell": {"a": 4.324, "c": 3.127}, "sites": [["Mg", "1a", 0, 0, 0], ["Hf", "1c", 0.5, 0.5, 0], ["Co", "2e", 0, 0.5, 0.5]], "relaxed_in": "r²SCAN", "starting_structure": "a calculated one from the Alexandria database"}, "ground_state": {"method": "r²SCAN", "program": "dft", "energy_above_hull_meV_per_atom": 118, "magnetic_order": "antiferromagnetic"}, "notes_on_the_results": {"notes": ["The plasma frequency is 3.12 eV in the ab plane and 1.90 along c, with a root mean square of 2.77. On their own k-mesh, these sums have 0.26 states per eV and atom at the Fermi level.", "The resistivity times λ is 23.6 × 10⁻¹⁶ Ω m² in the ab plane and 45.1 along c, with a harmonic mean of 28.0.", "The remaining notes are on the crystal's structure and ground state.", "Another structure of this formula, one built by analogy with a form of MgHfRh₂, in space group Fm-3m, lies 40 meV per atom below the crystal.", "In its magnetic order, a distortion strains the crystal by up to 1.1%, which is averaged out in the structure that is given."]}, "run_times": {"this_property": ["r²SCAN single point with band energies, 5 runs (8 atoms, 784 k-points, spin-polarised): from 35 s (bands at 300 k-points) to 61 s (bands at 726 k-points) on 16 vCPUs (Intel Xeon), summing to 4.0 min.", "BoltzTraP2, band interpolation and Boltzmann transport, 3 runs (8 atoms): from 8 s (10 bands, 125 irreducible k-points) to 13 s (14 bands, 726 irreducible k-points) on 4 vCPUs (AMD EPYC), summing to 30 s.", "Together these used 66 vCPU-minutes."]}}